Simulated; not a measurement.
{"material": "amorphous SiO₂/largely crystalline HfO₂ with an oxide layer of 50% Ge and 50% Zr", "family": "dipole layers between amorphous silica and largely crystalline hafnia", "design": {"dopant": "Ge", "codopant": "Zr", "share": 50}, "added_cations_1e14_per_cm2": {"Ge": 3.63, "Zr": 3.63}, "method": "Learned potentials made this structure. NEP89 quenched the two films, and PET-MAD relaxed them, and then, with every mass set to 25 u, melted the middle of the stack at 5000 K, held it at 3200 K for 4.5 ps, cooled it to 1400 K in 9 ps and then to 100 K, and relaxed it. r²SCAN at 500 eV (PAW, Γ point, dipole correction) then relaxed it for up to 12 steps, towards 0.12 eV/Å. Atoms tagged 0 stayed where the potentials put them, and those tagged 2 moved as one body. The undoped stacks' and crystalline oxides' values were calculated beforehand in the DFT code, with the same PAW files. A threshold shift is the vacuum step of a blank, which is the same stack with a layer of HfO₂, less this stack's.", "check_against_measurements": "This method missed its check: for six elements, differences between mean shifts were 0.32 V off, where 0.25 was allowed and predicting no change gives 0.44. That supports a large change's direction, and not its size. The other quantities are unchecked. No measured shift was compared for Ge. No measured shift was compared for Zr.", "limits": "There is no silicon channel, gate metal or fixed charge, and the layer was put at the interface by hand. The potentials have no explicit long-range electrostatics. PET-MAD's energies favour large dipoles more than r²SCAN's do, so it probably exaggerates differences between layers. The slab's free faces can set its gap. The melt's height is fixed by an assumed volume for each oxide, which the added thickness mostly repeats.", "note": "This is one small glass. Its step scatters from glass to glass by 0.6 to 1.2 V, depending on the layer, so only the mean of many is a prediction. A state's shares are as the DFT code divides it among the atoms, and another division would give other shares.", "zero_of_the_shifts": "The blank only adds HfO₂ to HfO₂, which should shift nothing, yet its vacuum step lies 0.26 ± 0.05 V from that of the stack with no layer, for an unknown cause. So the zero of these shifts is unsure by about that much, and those from the blank were mostly more negative than the measured ones. This layer's mean shift is negative from the blank and positive from the stack with no layer, so the calculation doesn't show which way it moves a threshold.", "threshold_shift_of_all_cells_V": {"mean": -0.046, "standard_error": 0.062, "cells": 127, "mean_from_the_stack_with_no_layer": 0.218}, "r2SCAN": {"vacuum_step_hafnia_less_silica_eV": -1.276, "slab_gap_eV": 4.256, "highest_filled_state_shares": {"O": 0.95, "Si": 0.02, "Hf": 0.01, "Zr": 0.01, "Ge": 0.0}, "lowest_empty_state_shares": {"O": 0.45, "Si": 0.0, "Hf": 0.46, "Zr": 0.05, "Ge": 0.04}, "threshold_shift_V": 0.31, "largest_force_left_eV_per_angstrom": 0.091, "dopants": {"Ge": {"effective_coordination_number": 4.37, "oxygen_bond_angstrom": 1.783, "share_of_its_oxygens_on_Si": 0.33, "share_of_its_oxygens_on_Hf": 0.67}, "Zr": {"effective_coordination_number": 5.05, "oxygen_bond_angstrom": 2.079, "share_of_its_oxygens_on_Si": 0.35, "share_of_its_oxygens_on_Hf": 0.65}}, "Si_O_Si_bridges": 39, "oxygens_on_one_Si": 18, "O_O_bonds": 0}, "HSE06_on_that_structure": {"vacuum_step_hafnia_less_silica_eV": -1.387, "slab_gap_eV": 5.348}, "structure_from_the_learned_potentials": {"cell_angstrom": [10.5, 10.5, 29.0], "elements": "O Si Si Si O O O Si O O O O O O O Si O O Si Si O O Si O O Si O O Si O Si O Si O Si O O O Si O O O O O Si Si O O O Si O O O O Si O O Si O O O O O Si O Si O Si Si Si O O O O Hf O O O Hf Hf O Hf O Hf Hf O O Hf O O O O Hf O O O O Hf Hf O O O Hf O O Hf O O O O Hf O Hf Hf O O Hf Hf Hf O O O O O O O O O Hf O O Hf Hf Hf Hf O O O O Hf O O O O O O Zr O O O Ge O Zr O O Ge Zr O O O Zr O Ge O O O O Ge", "tags": "000101011001010100111011011100010111100000010000100101010111101011000101121212111112222212121112122222221121222112121211212212111121221211222111111111111111111111111111", "positions_angstrom": [[7.743, 0.365, 5.491], [9.655, 6.299, 8.11], [7.18, 1.645, 6.366], [9.412, 7.098, 11.257], [1.966, 5.513, 5.693], [2.883, 4.056, 9.648], [10.245, 7.582, 7.325], [2.563, 9.541, 10.217], [9.508, 0.74, 10.043], [6.762, 8.245, 5.297], [7.498, 1.3, 7.944], [1.453, 3.965, 13.289], [8.402, 5.485, 7.459], [3.81, 10.071, 13.409], [0.429, 5.288, 8.032], [5.814, 3.074, 12.071], [3.124, 0.401, 6.718], [3.268, 7.054, 7.456], [4.074, 10.326, 15.009], [3.926, 4.982, 10.485], [8.082, 7.042, 12.29], [9.973, 4.476, 5.74], [7.922, 6.778, 13.878], [2.774, 2.04, 12.714], [5.882, 6.712, 7.284], [3.291, 7.241, 12.205], [0.032, 6.366, 12.153], [7.286, 10.002, 10.033], [1.796, 0.036, 7.588], [5.55, 1.588, 6.167], [4.544, 6.226, 8.042], [4.722, 7.214, 12.961], [3.195, 3.532, 8.134], [9.29, 6.523, 9.704], [1.197, 2.614, 12.432], [0.031, 1.762, 13.117], [6.597, 8.102, 17.63], [1.057, 1.199, 8.482], [6.973, 10.341, 8.493], [4.412, 6.795, 5.157], [4.245, 4.676, 7.66], [9.366, 8.758, 5.306], [4.045, 2.17, 8.243], [3.101, 5.692, 11.66], [7.913, 9.271, 5.886], [8.308, 4.665, 6.062], [7.144, 5.593, 5.258], [2.264, 9.379, 8.633], [1.284, 10.361, 10.826], [2.872, 6.86, 5.878], [5.365, 10.351, 8.135], [4.623, 6.204, 9.646], [7.734, 9.245, 7.535], [3.75, 0.116, 10.542], [6.051, 6.814, 5.672], [8.468, 0.152, 12.352], [7.751, 3.126, 6.036], [9.474, 0.607, 13.534], [8.478, 1.327, 14.621], [5.453, 1.501, 11.932], [0.921, 2.482, 10.839], [1.903, 3.441, 7.122], [2.137, 7.588, 13.255], [0.908, 4.65, 6.599], [3.016, 8.181, 10.904], [8.693, 10.093, 10.858], [0.64, 10.018, 6.616], [0.274, 8.526, 6.125], [4.538, 0.976, 7.285], [0.566, 1.107, 10.029], [1.712, 7.989, 5.487], [5.14, 4.021, 10.973], [3.44, 7.613, 19.028], [2.168, 5.822, 22.021], [10.492, 2.389, 19.589], [10.141, 2.327, 21.815], [8.603, 9.502, 16.144], [2.169, 9.323, 22.024], [3.797, 5.719, 19.667], [7.171, 6.369, 18.704], [5.884, 2.874, 18.534], [10.08, 5.729, 19.655], [8.747, 9.553, 19.277], [3.634, 9.322, 23.422], [6.299, 0.579, 22.32], [7.414, 2.33, 22.022], [4.886, 5.828, 21.838], [6.299, 7.577, 22.32], [1.054, 9.039, 17.849], [4.929, 0.576, 23.794], [2.382, 5.548, 18.041], [7.744, 4.079, 23.838], [0.123, 9.278, 19.594], [0.72, 4.156, 20.268], [10.265, 4.427, 17.982], [7.411, 9.328, 22.025], [0.306, 0.682, 16.491], [3.634, 2.321, 23.422], [8.891, 2.327, 23.402], [10.183, 7.577, 23.769], [7.743, 0.58, 23.837], [10.14, 5.826, 21.815], [3.633, 5.822, 23.42], [4.886, 9.327, 21.838], [0.65, 7.445, 20.177], [3.35, 3.459, 14.427], [2.486, 7.571, 23.838], [9.11, 3.93, 15.117], [2.486, 4.072, 23.838], [4.93, 7.573, 23.795], [1.054, 0.572, 22.303], [3.123, 5.435, 14.436], [0.099, 9.24, 15.881], [1.054, 4.072, 22.3], [4.864, 4.376, 15.933], [2.486, 0.572, 23.843], [4.559, 2.05, 19.67], [8.891, 5.826, 23.402], [1.056, 6.123, 13.944], [8.248, 5.122, 19.823], [10.184, 4.074, 23.771], [8.975, 1.938, 18.455], [10.182, 0.577, 23.77], [4.93, 4.076, 23.796], [6.532, 7.666, 20.151], [4.887, 2.329, 21.839], [6.034, 0.604, 20.203], [6.836, 0.055, 17.482], [2.295, 1.18, 16.915], [0.8, 0.606, 20.129], [2.169, 2.321, 22.024], [9.348, 5.442, 16.385], [1.054, 7.573, 22.3], [8.89, 9.326, 23.402], [6.818, 9.519, 19.282], [7.413, 5.827, 22.023], [10.348, 9.853, 14.031], [9.369, 6.692, 14.677], [7.744, 7.576, 23.837], [6.299, 4.078, 22.321], [10.139, 9.327, 21.815], [1.175, 7.559, 15.687], [1.446, 2.604, 18.243], [3.513, 0.947, 18.441], [6.904, 2.583, 16.167], [7.398, 3.159, 12.293], [7.51, 3.317, 14.308], [2.357, 3.131, 16.157], [3.614, 3.78, 19.957], [9.503, 8.703, 10.936], [1.465, 4.221, 17.284], [7.019, 5.424, 14.13], [8.354, 1.162, 16.77], [3.746, 1.413, 15.294], [9.166, 6.796, 18.025], [6.026, 3.882, 17.143], [2.712, 7.729, 17.194], [5.594, 9.913, 15.306], [6.944, 7.749, 14.811], [5.209, 3.492, 13.554], [5.014, 6.252, 14.706], [0.788, 5.121, 15.851], [3.919, 0.75, 12.134], [4.343, 7.375, 16.127], [7.366, 5.08, 17.022], [2.936, 9.732, 16.061], [5.381, 5.434, 18.578], [6.853, 9.03, 16.155]]}, "structure_after_r2SCAN": {"cell_angstrom": [10.5, 10.5, 29.0], "elements": "O Si Si Si O O O Si O O O O O O O Si O O Si Si O O Si O O Si O O Si O Si O Si O Si O O O Si O O O O O Si Si O O O Si O O O O Si O O Si O O O O O Si O Si O Si Si Si O O O O Hf O O O Hf Hf O Hf O Hf Hf O O Hf O O O O Hf O O O O Hf Hf O O O Hf O O Hf O O O O Hf O Hf Hf O O Hf Hf Hf O O O O O O O O O Hf O O Hf Hf Hf Hf O O O O Hf O O O O O O Zr O O O Ge O Zr O O Ge Zr O O O Zr O Ge O O O O Ge", "tags": "000101011001010100111011011100010111100000010000100101010111101011000101121212111112222212121112122222221121222112121211212212111121221211222111111111111111111111111111", "positions_angstrom": [[7.743, 0.365, 5.491], [9.655, 6.299, 8.11], [7.18, 1.645, 6.366], [9.308, 7.137, 11.235], [1.966, 5.513, 5.693], [2.832, 4.083, 9.624], [10.245, 7.582, 7.325], [2.526, 9.574, 10.212], [9.476, 0.748, 10.006], [6.762, 8.245, 5.297], [7.498, 1.3, 7.944], [1.36, 4.031, 13.238], [8.402, 5.485, 7.459], [3.578, 10.163, 13.361], [0.429, 5.288, 8.032], [5.734, 3.09, 12.026], [3.124, 0.401, 6.718], [3.268, 7.054, 7.456], [3.83, 10.435, 14.957], [3.87, 5.013, 10.463], [7.95, 7.145, 12.235], [9.973, 4.476, 5.74], [7.736, 6.916, 13.825], [2.727, 2.154, 12.597], [5.882, 6.712, 7.284], [3.196, 7.276, 12.182], [-0.12, 6.367, 12.152], [7.256, 9.995, 10.031], [1.796, 0.036, 7.588], [5.55, 1.588, 6.167], [4.544, 6.226, 8.042], [4.609, 7.3, 12.959], [3.195, 3.532, 8.134], [9.251, 6.552, 9.685], [1.138, 2.69, 12.363], [0.01, 1.808, 13.072], [6.354, 8.273, 17.561], [1.057, 1.199, 8.482], [6.973, 10.341, 8.493], [4.412, 6.795, 5.157], [4.245, 4.676, 7.66], [9.366, 8.758, 5.306], [4.045, 2.17, 8.243], [3.049, 5.721, 11.638], [7.913, 9.271, 5.886], [8.308, 4.665, 6.062], [7.144, 5.593, 5.258], [2.264, 9.379, 8.633], [1.257, 10.409, 10.826], [2.872, 6.86, 5.878], [5.365, 10.351, 8.135], [4.599, 6.228, 9.643], [7.734, 9.245, 7.535], [3.717, 0.147, 10.502], [6.051, 6.814, 5.672], [8.415, 0.212, 12.314], [7.751, 3.126, 6.036], [9.405, 0.703, 13.493], [8.395, 1.459, 14.536], [5.4, 1.511, 11.916], [0.831, 2.542, 10.779], [1.903, 3.441, 7.122], [2.009, 7.64, 13.186], [0.908, 4.65, 6.599], [2.954, 8.2, 10.872], [8.661, 10.119, 10.841], [0.64, 10.018, 6.616], [0.274, 8.526, 6.125], [4.538, 0.976, 7.285], [0.529, 1.135, 10.01], [1.712, 7.989, 5.487], [5.064, 4.024, 10.923], [3.166, 7.781, 19.008], [1.851, 6.041, 21.94], [10.202, 2.617, 19.507], [9.824, 2.546, 21.733], [8.387, 9.605, 16.031], [1.852, 9.542, 21.942], [3.51, 5.886, 19.642], [6.887, 6.553, 18.652], [5.604, 3.038, 18.442], [9.817, 5.949, 19.571], [8.527, 9.792, 19.156], [3.318, 9.54, 23.34], [5.982, 0.798, 22.238], [7.097, 2.549, 21.94], [4.569, 6.047, 21.756], [5.982, 7.795, 22.238], [0.824, 9.174, 17.783], [4.612, 0.794, 23.712], [2.158, 5.716, 17.956], [7.428, 4.298, 23.757], [-0.114, 9.5, 19.518], [0.453, 4.37, 20.188], [10.051, 4.645, 17.917], [7.094, 9.547, 21.943], [0.015, 0.782, 16.47], [3.317, 2.54, 23.34], [8.574, 2.546, 23.321], [9.867, 7.796, 23.687], [7.426, 0.798, 23.756], [9.823, 6.045, 21.733], [3.316, 6.041, 23.338], [4.569, 9.546, 21.757], [0.37, 7.663, 20.11], [3.241, 3.552, 14.379], [2.169, 7.79, 23.756], [8.936, 4.065, 15.104], [2.17, 4.291, 23.756], [4.613, 7.792, 23.713], [0.738, 0.791, 22.221], [2.99, 5.532, 14.394], [-0.128, 9.281, 15.848], [0.738, 4.291, 22.218], [4.703, 4.47, 15.863], [2.169, 0.79, 23.761], [4.276, 2.23, 19.58], [8.574, 6.045, 23.32], [0.929, 6.2, 13.916], [7.999, 5.317, 19.751], [9.868, 4.292, 23.689], [8.706, 2.168, 18.358], [9.865, 0.795, 23.688], [4.613, 4.294, 23.714], [6.317, 7.899, 20.077], [4.57, 2.548, 21.757], [5.756, 0.798, 20.114], [6.65, 0.213, 17.367], [2.031, 1.332, 16.837], [0.515, 0.839, 20.05], [1.852, 2.539, 21.942], [9.121, 5.608, 16.33], [0.737, 7.792, 22.218], [8.573, 9.545, 23.32], [6.588, 9.736, 19.186], [7.096, 6.046, 21.941], [10.255, 9.944, 14.018], [9.171, 6.872, 14.647], [7.428, 7.795, 23.755], [5.982, 4.296, 22.239], [9.823, 9.545, 21.733], [1.0, 7.645, 15.636], [1.147, 2.757, 18.128], [3.226, 1.11, 18.364], [6.763, 2.659, 16.064], [7.319, 3.228, 12.224], [7.394, 3.42, 14.224], [2.2, 3.282, 16.106], [3.316, 3.935, 19.865], [9.478, 8.736, 10.932], [1.253, 4.376, 17.201], [6.868, 5.54, 14.079], [8.266, 1.251, 16.686], [3.514, 1.526, 15.228], [8.914, 6.991, 17.934], [5.903, 3.92, 17.007], [2.501, 7.87, 17.162], [5.353, 10.036, 15.232], [6.734, 7.876, 14.751], [5.122, 3.506, 13.51], [4.864, 6.377, 14.72], [0.57, 5.222, 15.766], [3.835, 0.811, 12.084], [4.14, 7.509, 16.105], [7.13, 5.22, 16.977], [2.687, 9.866, 16.008], [5.131, 5.641, 18.646], [6.631, 9.189, 16.084]]}, "run_times": ["melt and quench of 2 cells with the learned potential PET-MAD, 64 runs (168 atoms): 2,109 to 6,136 s each on 4 vCPUs (AMD EPYC, Intel Xeon).", "r²SCAN relaxation, 128 runs (168 atoms): 109 to 1,569 s each on 16 vCPUs (AMD EPYC, Intel Xeon).", "HSE06 single point, 4 runs (168 atoms): 424 to 1,477 s each on 16 vCPUs (AMD EPYC, Intel Xeon)."]}